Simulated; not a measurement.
{"formula": "Sc3MgO", "space_group": "Cm", "property": "relaxed structure and formation energy", "method": {"name": "r²SCAN", "program": "dft", "known_error": "On compounds other than oxides and halides in our tests, it missed measured formation enthalpies by 0.06 eV per atom and volumes by 1.6% on average. Its competing phases and elements may have used any of our builds. Put on one zero, their energies agreed within 0.13 meV per atom in nine of ten, but about one magnetic run in fifty ended in another state."}, "notes": ["A learned potential took the relaxation's first steps, and DFT finished it. No distortion of lower symmetry was looked for, except any that an order of spins or orbitals brings, so the crystal may be unstable against one.", "The hull is built from a list of measured and predicted phases of these elements, in the same method. Most of those were relaxed by a learned potential and then loosely by DFT, which in a few left the potential's cell as it was.", "In our tests the cohesive energies of 22 transition metals missed by 0.4 eV per atom on average, and a compound carries its elements' errors in proportion.", "The states at the Fermi level are averaged over about 0.1 eV.", "A label such as Sc1 counts that element's sites, in the structure's order.", "The formation energy is relative to hcp Sc (ferromagnetic in r²SCAN, unlike the real metal; the moments lower that metal by about 40 meV per Sc atom), hcp Mg and O₂ molecules."], "caution": "Some of these results are doubtful; see the notes after them.", "values": {"formation_energy_eV_per_atom": -1.268, "energy_above_hull_meV_per_atom": 56, "cohesive_energy_eV_per_atom": 4.59, "band_gap_eV": 0.0, "states_at_fermi_level_per_eV_per_atom": 0.64, "unenhanced_sommerfeld_coefficient_mJ_per_K2_per_mol_of_atoms": 1.5, "density_g_per_cm3": 2.96, "volume_Å3_per_atom": 19.64, "magnetic_order": "ferromagnetic", "kind_of_order_is_decided_in_this_method": false, "net_moment_μB_per_formula_unit": 0.75, "dimensions_of_bonding": 3, "is_polar": true, "nearest_neighbours_Å": {"Sc–O": 2.02, "Mg–Mg": 3.18}, "neighbours": {"Sc1": "2 O at 2.05 and 2.28 Å (128° apart), 9 Sc at 3.20 to 3.36 Å and 3 Mg (2 at 3.26 and 1 at 3.34 Å)", "Sc2": "2 O at 2.02 and 2.22 Å (165° apart), 9 Sc at 3.14 to 3.37 Å and 3 Mg (2 at 3.26 and 1 at 3.33 Å)", "Sc3": "1 O at 2.28 Å, 8 Sc at 3.12 to 3.36 Å and 4 Mg at 3.20 to 3.35 Å", "Sc4": "2 O at 2.04 and 2.24 Å (164° apart), 8 Sc at 3.12 to 3.37 Å and 4 Mg at 3.23 to 3.33 Å", "Mg1 and Mg2": "1 Mg at 3.18 Å and 11 Sc at 3.20 to 3.35 Å", "O1": "6 Sc (1 at 2.22, 2 at 2.24 and 3 at 2.28 Å) [OSc₆ octahedron]", "O2": "4 Sc (1 at 2.02, 2 at 2.04 and 1 at 2.05 Å) [OSc₄ tetrahedron]"}, "lowest_mixture_of_other_formulas": [{"formula": "Sc4Mg3", "space_group": "I4/mmm", "share_of_atoms": 0.467, "formation_energy_eV_per_atom": -0.036, "structure_is_from": "Alexandria"}, {"formula": "Sc2O3", "space_group": "Ia-3", "share_of_atoms": 0.333, "formation_energy_eV_per_atom": -3.857, "structure_is_from": "the Materials Project"}, {"formula": "Sc", "share_of_atoms": 0.2}], "energy_above_that_mixture_meV_per_atom": 35}, "structure": {"cell": {"a": 10.578, "b": 6.518, "c": 7.735, "beta": 132.57}, "sites": [["Sc", "2a", 0, 0, 0], ["Sc", "2a", 0.0794, 0, 0.6494], ["Sc", "4b", 0.2336, 0.2527, 0.4835], ["Sc", "4b", 0.3357, 0.2528, 0.1648], ["Mg", "2a", 0.5037, 0, 0.9944], ["Mg", "2a", 0.5735, 0, 0.6536], ["O", "2a", 0.0336, 0, 0.3238], ["O", "2a", 0.1865, 0, 0.9856]], "relaxed_in": "r²SCAN", "before_relaxation": {"source": "a calculated one from the Alexandria database", "space_group": "Cm", "cell": {"a": 10.623, "b": 6.547, "c": 7.78, "beta": 132.81}, "sites": [["Sc", "2a", 0, 0, 0], ["Sc", "2a", 0.0789, 0, 0.6501], ["Sc", "4b", 0.2355, 0.2534, 0.4869], ["Sc", "4b", 0.3373, 0.2529, 0.167], ["Mg", "2a", 0.5047, 0, 0.9992], ["Mg", "2a", 0.5744, 0, 0.6527], ["O", "2a", 0.0321, 0, 0.3253], ["O", "2a", 0.1857, 0, 0.9876]]}}, "notes_on_the_results": {"notes": ["The crystal lies 56 meV per atom above another structure of this formula, one from OQMD in space group Pm-3m. That structure has a formation energy of −1.324 eV per atom and 18.0 Å³ per atom, and is listed with 5 atoms in its primitive cell. On its own mesh of k-points, that structure's gap is zero in r²SCAN.", "The magnetic order is undecided, since the lowest states are too close to rank with confidence. DFT often gives a metal weak moments that the real one lacks, so this one's may not be real."]}, "run_times": {"relaxation_and_ground_state": ["The learned potential PET-MAD, first guess at the structure, which DFT may not use (10 atoms): 12 s on 4 vCPUs (Intel Xeon).", "r²SCAN single point, 2 runs (10 atoms): 14 s (180 k-points, light settings) and 23 s (45 k-points, spin-polarised) on 4 vCPUs (AMD EPYC).", "r²SCAN single point, 14 runs: from 15 s (10 atoms, 180 k-points, spin-polarised, light settings) to 73 s (20 atoms, 256 k-points, spin-polarised) on 16 vCPUs (AMD EPYC), summing to 8.3 min.", "r²SCAN relaxation, 3 runs (5 steps): from 17 s (10 atoms, 192 k-points) to 66 s (20 atoms, 96 k-points, spin-polarised) on 16 vCPUs (AMD EPYC), summing to 2.2 min.", "r²SCAN single point with band energies (10 atoms, 8×8×8 k-mesh, bands at 326 k-points, spin-polarised): 71 s on 16 vCPUs (AMD EPYC).", "Together these used 3.2 vCPU-hours."]}}